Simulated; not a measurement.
{"formula": "Ga2Al5", "space_group": "R-3m", "property": "orbital make-up of the electronic states", "method": {"name": "r²SCAN, with Löwdin's projections of the states", "program": "our DFT code", "known_error": "In our tests on 61 crystals, our DFT code and VASP agreed within 0.05 eV on a centre and 1 point on a share nine times in ten, but another choice of orbitals often changes a share by 10 to 60% of itself, and typically moves a centre by 0.1 eV, or by 0.3 for an early metal's d and 0.7 for a metal's p."}, "notes": ["Our DFT code projects the states on free atoms' orbitals, made orthogonal by Löwdin's method, and our own script averages over energy, so counts and shares are approximate.", "A shell's centre is the mean energy of the middle 80% of its filled states, over all its element's atoms, and its marks are the means around their 10% and 90% points. Its count includes its share of the bonds, so a formally empty shell has one too.", "Energies are from the Fermi level, and states are counted down to −17 eV. A shell may have gaps between its marks, so its centre is a mean and needn't be a level. Weight in a distant band can pull a mark far out, and the centre too.", "Densities of states are of both spins, and are converged to about 5%, except beside narrow peaks and in dips. Those at the Fermi level are averaged over about 0.1 eV, so beside a steep edge they take in its tail.", "The rest of the states lies in shells that aren't named, such as most elements' outer s, or in no orbital, as between the atoms."], "values": {"filled_shells": {"Ga 4s": {"electrons_per_atom": 1.2, "centre_eV": -5.37, "lower_mark_eV": -10.4, "upper_mark_eV": -1.0}, "Ga 4p": {"electrons_per_atom": 2.0, "centre_eV": -4.55, "lower_mark_eV": -9.2, "upper_mark_eV": -0.8}, "Al 3p": {"electrons_per_atom": 1.9, "centre_eV": -4.57, "lower_mark_eV": -9.3, "upper_mark_eV": -0.8}}, "states_at_the_fermi_level_per_eV_per_atom": 0.39, "mean_states_per_eV_per_atom_in_ranges_from_the_fermi_level": {"−1.5 to 0 eV": 0.37, "−0.3 to 0 eV": 0.39, "0 to 0.3 eV": 0.39, "0 to 1.5 eV": 0.4}, "shares_at_the_fermi_level_percent": {"Al 3p": 47, "Ga 4p": 18, "Ga 4s": 8, "the rest": 26}, "states_at_the_fermi_level_per_eV_per_atom_of_its_element": {"Ga 4s": 0.11, "Ga 4p": 0.25, "Al 3p": 0.26}}, "structure": {"cell": {"a": 4.559, "c": 19.47}, "sites": [["Ga", "6c", 0, 0, 0.1429], ["Al", "3a", 0, 0, 0], ["Al", "6c", 0, 0, 0.2883], ["Al", "6c", 0, 0, 0.4284]], "relaxed_in": "r²SCAN", "starting_structure": "a calculated one from the Alexandria database"}, "ground_state": {"method": "r²SCAN", "program": "our DFT code", "energy_above_hull_meV_per_atom": 156, "magnetic_order": "none"}, "notes_on_the_results": {"notes": ["Within 1.5 eV of the Fermi level the density of states, per eV and atom and averaged over about 0.1 eV, is highest (0.42) at the upper end of that range. Within 1.5 eV of the Fermi level it is lowest (0.35) at −0.40 eV."]}, "run_times": {"this_property": ["Our DFT code, r²SCAN single point with density of states (7 atoms, 9×9×9 k-mesh, 17×17×17 k-mesh for the density of states): 13 s on 16 vCPUs (Intel Xeon)."]}}